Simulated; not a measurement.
{"material": "A free film of monoclinic (P2₁/c) Hf0.5Zr0.5O2 with (-101) faces, 12 layers of cations thick, at its crystal's own lattice, bare", "series": ["A free film of monoclinic (P2₁/c) Hf0.5Zr0.5O2 with (-101) faces, at its crystal's own lattice, bare. What changes is the thickness.", "A free film of a compound in the phase monoclinic (P2₁/c) with (-101) faces, 12 layers of cations thick, at its crystal's own lattice, bare. What changes is the compound.", "A free film of Hf0.5Zr0.5O2 with faces that come from the fluorite cube's {110}, 12 layers of cations thick, at its crystal's own lattice, bare. What changes is the phase and its face."], "method": "Plane-wave PAW DFT in VASP 6.6.1, with static nuclei and a 600 eV cutoff, on a neutral periodic film of Hf12Zr12O48 with 14 Å of vacuum and a dipole correction. It was cut from the crystal's r²SCAN+rVV10 structure (indexed on a cell of 5.107, 5.209 and 5.268 Å at 90.0°, 99.2° and 90.0°), with a face of 5.209 × 6.726 Å at 90.0°. Hf and Zr fill alternate planes, which cross the film. Energies are on a 2×1 k-mesh that is shifted off Γ. Levels are on a 2×2 one with Γ, which can miss a band's edge, and so are HSE06's energies, as differences from r²SCAN+rVV10's. One-shot HSE06 is HSE06's energy and levels on r²SCAN+rVV10's orbitals, without self-consistency. There is no vibrational energy, substrate or electrode. The learned potential PET-MAD, with an electrostatic term of ours, relaxed 454 arrangements of a face on 2 cuts between the layers of cations, with the inside held, and then 18 whole films. It also relaxed 10 starts made from the forms that like films take at another thickness or strain, in a smaller cell or in a like compound, or from its own with Hf and Zr exchanged. With steps from PET-MAD, r²SCAN+rVV10 relaxed 2 structures, and this is the lowest that keeps the phase. The others ended +0.04 eV from it. No larger cell was searched, and no other phase unless this film or a like one fell into it. Every atom was free, with no symmetry. The other functionals' values are single points on that structure and on its crystal's. By our own marks, a film keeps its phase if at most a twentieth of its middle layers' bonds break, as few are new, and as vectors they lie within 0.42 Å of the crystal's on average. A bond that moves by over 1.2 Å counts as broken.", "known_errors": ["r²SCAN+rVV10's bare surface energies, as means over Wulff shapes, against 17 measured on oxides, nearly all by calorimetry on powders: 28% off on average (our mark is 25%), and 7 are too large in size; the changes between them are 79% off (mark 50%), and 37 of 49 go the right way. This missed our marks. The measurements disagree too: monoclinic ZrO2 has 3.45 J/m² by its heat of solution (Radha et al., 2009), and 1.93 by that of adsorbing water (Drazin and Castro, 2015).", "r²SCAN+rVV10's shifts of the outer atoms, against 18 from diffraction on TiO2, Al2O3, MgO and ZnO: 64% off on average (our mark is 40%), and 12 are too large in size; 16 of 18 have the right sign. This missed our marks.", "The crystals' ionisation energies in HSE06, one-shot or self-consistent, against 9 from photoemission on oxides and GaN: 7% off on average (our mark is 10%), and 3 are too large in size; the changes between them are 71% off (mark 50%), and 24 of 27 go the right way. This missed our marks.", "A search with twice the effort, from another seed, found a lower form, by over 0.02 J/m², in 0 of 40 bare films that keep their phase. The largest gain was 0.00 J/m², or 0% of their mean surface energy.", "The records give the forms so found, but a film with no such start may have missed as much.", "In PBEsol, Quantum ESPRESSO's energies for each area differ from VASP's by 1.1% on average, in 82 of our bare films.", "On average over the 306 of our bare Hf0.5Zr0.5O2 films that had both, one-shot HSE06 differs from self-consistent HSE06 by 0.2% in the energy for each area, +0.05 eV (+0.6%) in the ionisation energy and +0.13 eV (+2.4%) in the gap."], "thickness_at_the_crystal's_density_nm": 2.37, "r²SCAN+rVV10_phase": "Of the 78 bonds that its middle has as cut, it has broken 0, and it has made 0 new. As vectors they lie 0.02 Å from the crystal's. The coordination there is 6.8. So it keeps its phase.", "energies": {"about": "The film's energy over that of its crystal, for the area of its two faces, so it's their mean.", "surface_energy_J_per_m2": {"r²SCAN+rVV10": 1.746, "r²SCAN": 1.524, "PBEsol": 1.416, "LDA": 1.628, "one-shot HSE06": 1.401, "spread_as_percent_of_the_main_value": 20}, "the_compound's_usual_phase": "monoclinic (P2₁/c)", "the_film's_energy_over_that_phase's_crystal_meV_per_cation": {"r²SCAN+rVV10": 318.1, "r²SCAN": 277.7, "PBEsol": 258.1, "LDA": 296.6, "one-shot HSE06": 255.3}}, "r²SCAN+rVV10_stress": {"about": "The film's stress beyond its crystal's, as the mean of its two faces. It's positive where a face would shrink, and x is along the cell's first axis.", "surface_stress_N_per_m": {"xx": -2.37, "yy": 4.92, "xy": -0.02}}, "levels_eV": {"the_top's_vacuum_over_the_bottom's": {"r²SCAN+rVV10": -0.01, "r²SCAN": -0.01, "PBEsol": -0.01, "LDA": -0.01}, "about_the_edges": "Against the vacuum beside each face. The film's own edges are its last filled and first empty levels, wherever in the film they lie. The crystal's edges are those of the bulk, placed by the mean potential at the middle layers' cations, so they leave out surface states and confinement.", "the_film's_own_edges": {"r²SCAN+rVV10": {"top": {"ionisation_energy": 6.89, "electron_affinity": 2.55}, "bottom": {"ionisation_energy": 6.9, "electron_affinity": 2.56}, "gap": 4.34}, "one-shot HSE06": {"top": {"ionisation_energy": 7.63, "electron_affinity": 2.1}, "bottom": {"ionisation_energy": 7.64, "electron_affinity": 2.11}, "gap": 5.54}}, "the_crystal's_edges": {"r²SCAN+rVV10": {"top": {"ionisation_energy": 6.88, "electron_affinity": 2.61}, "bottom": {"ionisation_energy": 6.88, "electron_affinity": 2.62}, "gap": 4.27}, "one-shot HSE06": {"top": {"ionisation_energy": 7.61, "electron_affinity": 2.16}, "bottom": {"ionisation_energy": 7.62, "electron_affinity": 2.17}, "gap": 5.45}}}, "r²SCAN+rVV10_structure": {"about": "Coordinations are Hoppe's effective ones, with their weighted bond lengths. An anion's charge is Bader's, with its hydrogens'. A face's anions are those down to 1.2 Å under its outer layer of cations.", "space_group_within_0.05_A": "P2_1", "its_cut_leaves_two_like_faces": true, "the_crystal": {"coordination": 6.7, "bond_A": 2.134, "bader_charge_e": 2.66, "anions": ["4 O on 3 cations at 2.09 Å, -1.31 e", "4 O on 4 cations at 2.20 Å, -1.36 e"]}, "layers_of_cations_from_the_top": {"coordination": [4.9, 6.8, 6.7, 6.8, 6.8, 6.8, 6.8, 6.8, 6.8, 6.7, 6.8, 4.9], "bond_A": [2.064, 2.131, 2.139, 2.135, 2.134, 2.135, 2.135, 2.135, 2.135, 2.139, 2.131, 2.065], "bader_charge_e": [2.58, 2.66, 2.66, 2.66, 2.66, 2.66, 2.66, 2.66, 2.66, 2.66, 2.66, 2.58]}, "spacings_between_them_A": [1.788, 1.938, 1.999, 1.954, 1.974, 1.973, 1.974, 1.955, 1.998, 1.939, 1.79], "their_changes_from_the_crystal's_percent": [-9.6, -1.7, 1.0, -0.8, -0.2, 0.1, -0.2, -0.8, 1.0, -1.6, -9.5], "each_face's_anions_and_any_foreign_ones_inside": {"top": ["1 O on 2 cations at 2.01 Å, -1.27 e", "3 O on 3 cations at 2.11 Å, -1.31 e"], "bottom": ["1 O on 2 cations at 2.01 Å, -1.27 e", "3 O on 3 cations at 2.11 Å, -1.31 e"]}, "cell_A": [[5.209, 0.0, 0.0], [0.0, 6.726, 0.0], [0.0, 0.0, 37.6]], "fractional_positions": {"O": "0.5246 0.5416 0.8134; 0.7392 0.0909 0.7906; 0.2705 0.0369 0.7842; 0.8770 0.7597 0.7629; 0.3855 0.6374 0.7500; 0.7712 0.3546 0.7400; 0.2459 0.2947 0.7329; 0.6383 0.0282 0.7119; 0.1276 0.8745 0.7066; 0.7443 0.6070 0.6867; 0.2642 0.5385 0.6783; 0.3532 0.1289 0.6576; 0.8508 0.2812 0.6573; 0.7594 0.8705 0.6348; 0.2425 0.8030 0.6273; 0.1492 0.3806 0.6051; 0.6507 0.5442 0.6043; 0.7436 0.1263 0.5827; 0.2613 0.0565 0.5752; 0.3427 0.6440 0.5536; 0.8431 0.8003 0.5516; 0.7604 0.3879 0.5298; 0.2427 0.3181 0.5224; 0.1524 0.8994 0.5008; 0.6525 0.0632 0.4993; 0.7426 0.6445 0.4777; 0.2604 0.5747 0.4704; 0.3430 0.1624 0.4486; 0.8429 0.3186 0.4465; 0.7613 0.9060 0.4250; 0.2437 0.8363 0.4174; 0.1507 0.4182 0.3958; 0.6495 0.5819 0.3950; 0.7427 0.1597 0.3729; 0.2596 0.0920 0.3654; 0.3506 0.6814 0.3428; 0.8532 0.8339 0.3425; 0.7643 0.4243 0.3218; 0.2445 0.3557 0.3134; 0.6286 0.0886 0.2934; 0.1388 0.9346 0.2882; 0.7459 0.6685 0.2672; 0.2712 0.6083 0.2601; 0.8851 0.3266 0.2499; 0.3761 0.2031 0.2373; 0.7704 0.9260 0.2159; 0.2391 0.8720 0.2095; 0.0250 0.4214 0.1866", "Hf": "0.5375 0.8024 0.7869; 0.0432 0.5802 0.7256; 0.5436 0.3155 0.6904; 0.0427 0.0914 0.6241; 0.5412 0.8348 0.5861; 0.0422 0.6101 0.5192; 0.5422 0.3525 0.4810; 0.0414 0.1278 0.4141; 0.5427 0.8711 0.3760; 0.0437 0.6474 0.3097; 0.5433 0.3828 0.2745; 0.0374 0.1606 0.2131", "Zr": "0.4909 0.3140 0.7792; 0.9782 0.0606 0.7453; 0.4613 0.8372 0.6775; 0.9622 0.5769 0.6374; 0.4600 0.3508 0.5715; 0.9600 0.0931 0.5334; 0.4600 0.8696 0.4667; 0.9600 0.6117 0.4286; 0.4622 0.3856 0.3627; 0.9613 0.1258 0.3227; 0.4780 0.9023 0.2548; 0.9907 0.6488 0.2209"}}, "run_times": ["a crystal's r²SCAN+rVV10 relaxation in VASP, with steps from PET-MAD (12 atoms): 255 s on 16 vCPUs (AMD EPYC).", "a search of the faces with the learned potential PET-MAD, 2 runs (72 atoms): 228 to 538 s each on 16 vCPUs (AMD EPYC).", "a film's r²SCAN+rVV10 relaxation in VASP, with steps from PET-MAD, 3 runs (72 atoms): 985 to 2,295 s each on 16 vCPUs (AMD EPYC).", "relaxations with the learned potential PET-MAD (72 atoms): 78 s on 8 vCPUs (AMD EPYC).", "a film's single points in VASP, in r²SCAN+rVV10, r²SCAN, PBEsol and the LDA, with Bader's charges by critic2 (72 atoms): 1,395 s on 16 vCPUs (AMD EPYC).", "a film's one-shot HSE06 single point in VASP, after one in r²SCAN+rVV10 (72 atoms): 2,442 s on 16 vCPUs (AMD EPYC).", "a crystal's single points in VASP, in r²SCAN+rVV10, r²SCAN, PBEsol and the LDA, with Bader's charges by critic2 (12 atoms): 119 s on 8 vCPUs (Intel Xeon).", "a crystal's one-shot HSE06 single point in VASP, after one in r²SCAN+rVV10, 2 runs (12 atoms): 100 to 210 s each on 8 vCPUs (AMD EPYC, Intel Xeon).", "a crystal's single points in VASP, in r²SCAN+rVV10, r²SCAN, PBEsol and the LDA, with Bader's charges by critic2 (12 atoms): 322 s on 16 vCPUs (AMD EPYC)."]}